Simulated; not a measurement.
{"material": "amorphous Al₂SiO₅", "defect": "Co in place of Al", "method": "These results are calculated by density functional theory, in the hybrid HSE06 unless a key names another functional. The film is modelled by 6 periodic cells, with no surface, which were chosen from 8 for a low energy, a wide gap and few dangling bonds. First the learned potential PET-MAD-S 1.6 quenched them from the melt at about 70 K/ps, with springs to keep hot anions from pairing. r²SCAN then aged each by keeping whichever of over 100 local disturbances lowered it, and r²SCAN+rVV10 relaxed it to zero stress. Plain r²SCAN then relaxed its atoms once more. Each site is a random Al atom of a cell. The film only relaxes about the defect, and isn't melted or annealed with it, so an impurity that was there during growth may be bonded otherwise. Our plane-wave PAW DFT code relaxed each charge at fixed volume and spin, first in r²SCAN (500 eV) from distorted starts and from the neighbouring charges' structures, and then in HSE06 (450 eV) from the best of those, at the k-point (¼, ¼, ¼), with Γ too for the band edges. Spin–orbit coupling and zero-point motion are left out. Charged cells have Kumagai and Oba's correction, and vertical levels that of Gake et al., both in our own code, with the film's dielectric constants from perturbation theory in r²SCAN, at Γ in one to three of its cells.", "known_error": "In our tests, mostly on vacancies, H and main-group guests in oxides and nitrides, a site's thermodynamic level in HSE06 moved by 0.05 eV in VASP at the same structures (root mean square), by 0.2 in a cell four times as large, and by 0.2 with 60% more starts, which moved a mean of six sites by 0.1. Most hardly moved, and a few by 1 eV or more. Those starts moved HSE06's vertical levels by 0.4 eV, and formation energies in both HSE06 and r²SCAN by 0.2, apart from two sites in Si₃N₄. Where we compared them, HSE06's gaps of such cells lay from about 1.5 eV under measured ones (SiO₂ and AlN) to about 1 over (Nb₂O₅), so whether a level near an edge is in a real film's gap isn't settled.", "check_against_measurements": "In HSE06, eleven vertical levels in amorphous oxides were 0.9 eV from measured absorption, photoemission and detrapping energies (root mean square), which misses our bar of 0.6, though an absorption also has the attraction that these leave out. The error in a change was 1.2 eV, against 2.1 for predicting none. HSE06's thermodynamic levels in two silicate glasses failed against redox potentials in melts: under 80% of pairs were in order, and changes were worse than predicting none. A melt compensates each charge and these cells don't, and the errors follow the defect's charge, by about 1 eV for each unit.", "warnings": ["Some of these results are doubtful; see the notes after them."], "definitions": "A level is the Fermi level at which two relaxed charges are equal in energy, whatever barrier lies between them. A vertical level keeps the atoms of its first charge, and has no attraction between electron and hole. Each method's edges are its own highest filled and lowest empty levels of the same cell with nothing added. They can be tail states, and they and the film's own traps can lie on the miscoordinated atoms that a fast quench leaves. U is the level at which a charge gains an electron less that at which it loses one. It is given only at sites where every carrier is on or beside the defect, and the spin on the Co changes in both steps with no bond between anions made or broken, so its mean needn't be the difference of the mean levels. A carrier counts as spread if under about half of it lies in a sphere of 15 atoms' volume. So small a cell can't hold a shallow, hydrogen-like state. A state with no unpaired electron is spin-restricted. Each method has its own state of each charge, which is the lowest that it found, except that one with a spread carrier has to be 0.7 eV lower to count, and one with a carrier trapped elsewhere 0.5 eV. Charges that weren't tried can be lower, as the film itself can trap further carriers. A bond is any contact within 0.45 Å of the covalent radii's sum that no third atom bridges at over 80°. Formation energies have the Fermi level at the method's own valence edge, and exchange atoms with fcc Co and fcc Al. They leave out what the glass itself gained, where undoing the defect shows a gain. If the Co held all the change, its formal valence would be the charge plus 3. An atom's spin or share is that in its Voronoi cell.", "charges_tried": ["+1", "0", "−1", "−2"], "site": "5 of 6", "place_angstrom": [3.4, 9.08, 6.55], "bonds_of_the_Al_that_was_there_in_r2scan": "O at 1.70, O at 1.77, O at 1.79, O at 1.79 Å", "the_host_cells_atoms_by_number_of_bonds_in_r2scan": {"Al": {"4": 16, "5": 10, "6": 2}, "O": {"2": 27, "3": 42, "4": 1}, "Si": {"4": 12, "5": 2}}, "structure_before_relaxing_made_from_the_r2scan_host": {"lattice_angstrom": [[11.009, -0.311, -0.228], [-0.307, 11.011, 0.206], [-0.23, 0.211, 10.823]], "positions_angstrom": {"Al1": [6.0, 6.7, 10.81], "Al2": [8.06, 6.81, 1.91], "Al3": [0.37, 4.8, 1.29], "Al4": [4.64, 6.06, 7.25], "Al5": [0.9, 2.07, 6.9], "Al6": [4.63, 9.27, 8.98], "Al7": [7.12, 8.75, 8.77], "Al8": [1.11, 8.43, 4.56], "Al9": [6.62, 0.71, 7.56], "Al10": [6.3, 3.85, 6.67], "Al11": [0.59, 6.85, 8.9], "Al12": [0.05, 7.91, 0.75], "Al13": [-0.31, 6.62, 5.74], "Al14": [2.68, 6.53, 0.57], "Al15": [4.84, 7.39, 2.57], "Al16": [1.22, 1.0, 9.64], "Al17": [4.71, 1.25, 10.15], "Al18": [0.21, 3.63, 4.38], "Al19": [6.1, 2.86, 4.04], "Al20": [9.0, 5.83, 9.9], "Al21": [4.12, 9.52, 1.2], "Al22": [1.09, 2.27, 1.63], "Al23": [0.47, 10.27, 6.88], "Al24": [3.29, 3.5, 5.77], "Al25": [4.14, 1.19, 2.29], "Al26": [9.71, 8.65, 3.17], "Al27": [2.98, 5.96, 4.7], "O28": [5.08, 4.39, 8.02], "O29": [6.64, 10.28, 4.28], "O30": [3.37, 5.22, 1.55], "O31": [9.57, 10.31, 3.63], "O32": [1.33, 3.64, 0.29], "O33": [3.64, 7.84, 1.3], "O34": [0.73, 3.86, 2.71], "O35": [11.27, 4.82, 8.83], "O36": [3.42, 10.2, 7.92], "O37": [9.53, 7.81, 12.54], "O38": [-0.74, 7.38, 10.05], "O39": [7.59, 7.9, 7.38], "O40": [7.44, 3.87, 5.0], "O41": [5.1, 1.23, 8.37], "O42": [0.92, 9.38, 3.14], "O43": [0.21, 7.14, 7.27], "O44": [4.15, 7.03, 4.07], "O45": [3.03, 1.08, 9.53], "O46": [4.92, 1.11, 3.83], "O47": [6.05, 10.01, 8.21], "O48": [10.23, 1.93, 3.92], "O49": [1.41, 6.71, 4.77], "O50": [5.23, 3.67, 2.74], "O51": [3.39, 5.31, 6.29], "O52": [10.36, 1.86, 0.96], "O53": [8.44, 0.55, 7.99], "O54": [6.32, 5.76, 6.58], "O55": [4.77, 2.99, 10.34], "O56": [8.71, 6.09, 5.76], "O57": [4.83, 5.66, 10.19], "O58": [2.82, 4.45, 9.2], "O59": [7.4, 10.8, 1.78], "O60": [1.57, 0.4, 7.8], "O61": [1.4, 3.33, 5.67], "O62": [1.69, 9.21, 6.05], "O63": [8.33, 5.56, 3.1], "O64": [8.27, 5.51, 8.35], "O65": [9.5, 4.51, 11.1], "O66": [4.2, 7.79, 7.51], "O67": [3.07, 4.32, 4.02], "O68": [7.25, 2.01, 3.01], "O69": [2.05, 7.24, 9.79], "O70": [1.07, 2.61, 8.75], "O71": [1.05, 0.82, 2.86], "O72": [1.0, 6.44, 1.28], "O73": [7.39, 2.65, 7.45], "O74": [6.27, 0.85, 5.9], "O75": [1.58, 0.84, 0.61], "O76": [9.24, 2.78, 9.27], "O77": [4.27, 9.83, 5.28], "O78": [5.08, 3.29, 5.51], "O79": [5.79, 8.08, 9.75], "O80": [0.28, 11.6, 5.72], "O81": [7.87, 8.38, 2.93], "O82": [10.21, 4.68, 4.69], "O83": [-0.73, 11.54, 9.81], "O84": [3.08, 2.0, 6.83], "O85": [10.14, 2.19, 6.81], "O86": [8.45, 9.37, 9.63], "O87": [7.81, 2.2, 0.4], "O88": [6.2, 6.7, 1.74], "O89": [7.98, 6.28, 0.12], "O90": [10.38, 7.8, 4.56], "O91": [9.98, 9.68, 7.44], "O92": [5.42, 9.14, 2.36], "O93": [0.95, 9.41, 0.73], "O94": [3.01, 2.53, 2.1], "O95": [3.02, 10.62, 2.09], "O96": [5.51, 1.0, 1.14], "O97": [4.38, 10.29, 10.47], "Si98": [3.69, 4.0, 2.53], "Si99": [7.77, 6.37, 7.09], "Si100": [7.14, 1.33, 1.6], "Si101": [8.93, 2.17, 7.82], "Si102": [6.91, 9.68, 2.84], "Si103": [8.55, 4.94, 4.53], "Si104": [4.4, 4.27, 9.52], "Si105": [9.3, 10.37, 8.72], "Si106": [1.29, 10.52, 1.91], "Si107": [3.41, 0.83, 7.93], "Si108": [1.3, 4.02, 9.49], "Si109": [9.34, 2.64, 0.05], "Si110": [5.34, 10.96, 4.97], "Si111": [10.85, 0.48, 3.82], "Co112": [3.4, 9.08, 6.55]}}, "gap_in_hse06_ev": 5.68, "gap_in_r2scan_ev": 4.56, "levels": [{"charges": "+1/0", "above_valence_edge_in_hse06_ev": 0.39, "below_conduction_edge_in_hse06_ev": 5.29, "above_valence_edge_in_r2scan_ev": -0.63, "notes_on_hse06": ["Here a carrier lies mainly on the film's atoms beyond the defect's first neighbours at charge +1, in a trap that the film has anyway or that the defect made."]}, {"charges": "0/−1", "above_valence_edge_in_hse06_ev": 2.3, "below_conduction_edge_in_hse06_ev": 3.39, "above_valence_edge_in_r2scan_ev": 1.85}, {"charges": "−1/−2", "above_valence_edge_in_hse06_ev": 5.84, "below_conduction_edge_in_hse06_ev": -0.16, "above_valence_edge_in_r2scan_ev": 4.77, "notes_on_hse06": ["Here it lies above the conduction edge, so charge −2 is at best metastable."]}], "vertical_levels": [{"from_charge": "0", "to_charge": "−1", "above_valence_edge_in_hse06_ev": 3.53, "below_conduction_edge_in_hse06_ev": 2.15}, {"from_charge": "−1", "to_charge": "0", "above_valence_edge_in_hse06_ev": 1.08, "below_conduction_edge_in_hse06_ev": 4.6}, {"from_charge": "−2", "to_charge": "−1", "above_valence_edge_in_hse06_ev": 3.97, "below_conduction_edge_in_hse06_ev": 1.71}], "u_by_charge_in_hse06_ev": {"−1": 3.54}, "gained_by_the_glass_itself_in_hse06_ev": 0.02, "gained_by_the_glass_itself_in_r2scan_ev": 0.04, "states_in_hse06": [{"charge": "+1", "unpaired_electrons": 3, "carriers": "some trapped elsewhere in the film", "lowest_of_the_charges_tried_at_fermi_levels": "below 0.39 eV", "formation_energy_in_r2scan_ev": 6.18, "correction_included_in_hse06_ev": 0.33, "bonds_of_the_added_Co": "O at 1.73, O at 1.85, O at 1.92, O at 1.95 Å", "atoms_with_most_spin": [{"atom": "Co112", "spin": 3.17}, {"atom": "O43", "spin": -0.79, "from_the_added_atom_angstrom": 3.9, "bonds": "Al at 1.79, Al at 1.82 Å"}, {"atom": "O77", "spin": 0.33, "from_the_added_atom_angstrom": 1.7, "bonds": "Si at 1.62, Co at 1.73 Å"}, {"atom": "O66", "spin": 0.19, "from_the_added_atom_angstrom": 1.9, "bonds": "Al at 1.84, Co at 1.85, Al at 2.05 Å"}], "other_minima": [{"uncorrected_energy_over_this_in_hse06_ev": 0.0, "unpaired_electrons": 5}, {"uncorrected_energy_over_this_in_hse06_ev": 1.05, "unpaired_electrons": 1, "carriers": "on or beside the defect"}], "unpaired_electrons_tried_in_either_method": [1, 3, 5], "starts": {"HSE06": 3, "r²SCAN": 19}, "largest_force_ev_per_angstrom": 0.017, "relaxed_positions_of_atoms_that_moved_over_0.15_angstrom": {"Al4": [4.67, 5.98, 7.52], "Al11": [0.58, 6.9, 9.07], "Al13": [-0.32, 6.52, 5.62], "Al14": [2.57, 6.6, 0.69], "Al26": [9.56, 8.59, 3.26], "O28": [4.95, 4.03, 7.87], "O35": [11.34, 4.88, 8.7], "O43": [0.19, 6.93, 7.32], "O54": [6.33, 5.63, 6.76], "O57": [5.06, 5.69, 9.6], "O62": [1.55, 9.09, 6.17], "O66": [4.25, 7.76, 7.67], "O77": [4.15, 9.93, 5.23], "Si104": [4.45, 4.16, 9.4], "Co112": [3.46, 8.95, 6.48]}}, {"charge": "0", "unpaired_electrons": 4, "carriers": "on or beside the defect", "lowest_of_the_charges_tried_at_fermi_levels": "above 0.39 eV and below 2.30 eV", "formation_energy_in_r2scan_ev": 5.55, "bonds_of_the_added_Co": "O at 1.73, O at 1.88, O at 1.91, O at 1.91 Å", "atoms_with_most_spin": [{"atom": "Co112", "spin": 3.17}, {"atom": "O77", "spin": 0.33, "from_the_added_atom_angstrom": 1.7, "bonds": "Si at 1.62, Co at 1.73 Å"}, {"atom": "O66", "spin": 0.16, "from_the_added_atom_angstrom": 1.9, "bonds": "Al at 1.83, Co at 1.88, Al at 2.00 Å"}, {"atom": "O36", "spin": 0.13, "from_the_added_atom_angstrom": 1.9, "bonds": "Si at 1.67, Al at 1.84, Co at 1.91 Å"}], "unpaired_electrons_tried_in_either_method": [0, 2, 4], "starts": {"HSE06": 2, "r²SCAN": 12}, "largest_force_ev_per_angstrom": 0.013, "relaxed_positions_of_atoms_that_moved_over_0.15_angstrom": {"Al4": [4.66, 6.0, 7.53], "O28": [4.92, 4.02, 7.86], "O54": [6.31, 5.65, 6.78], "O57": [5.05, 5.68, 9.6], "O66": [4.24, 7.77, 7.68], "Si104": [4.43, 4.15, 9.4]}}, {"charge": "−1", "unpaired_electrons": 3, "carriers": "on or beside the defect", "lowest_of_the_charges_tried_at_fermi_levels": "above 2.30 eV", "formation_energy_in_r2scan_ev": 7.4, "correction_included_in_hse06_ev": 0.19, "bonds_of_the_added_Co": "O at 1.85, O at 1.97, O at 1.98, O at 1.99 Å", "atoms_with_most_spin": [{"atom": "Co112", "spin": 2.71}], "unpaired_electrons_tried_in_either_method": [1, 3], "starts": {"HSE06": 2, "r²SCAN": 17}, "largest_force_ev_per_angstrom": 0.009, "relaxed_positions_of_atoms_that_moved_over_0.15_angstrom": {"O62": [1.52, 9.26, 5.99], "O66": [4.3, 7.7, 7.72], "O77": [4.22, 9.85, 5.04], "Co112": [3.41, 8.92, 6.43]}}, {"charge": "−2", "unpaired_electrons": 2, "carriers": "on or beside the defect", "formation_energy_in_r2scan_ev": 12.17, "correction_included_in_hse06_ev": 0.85, "bonds_of_the_added_Co": "O at 1.87, O at 1.94, O at 2.05, O at 2.21 Å", "atoms_with_most_spin": [{"atom": "Co112", "spin": 2.38}, {"atom": "Al8", "spin": -0.18, "from_the_added_atom_angstrom": 2.7, "bonds": "O at 1.74, O at 1.78, O at 1.82, O at 1.85 Å"}, {"atom": "Al27", "spin": -0.1, "from_the_added_atom_angstrom": 3.0, "bonds": "O at 1.71, O at 1.76, O at 1.78, O at 1.86 Å"}], "other_minima": [{"uncorrected_energy_over_this_in_hse06_ev": 0.11, "unpaired_electrons": 2}, {"uncorrected_energy_over_this_in_hse06_ev": 0.46, "unpaired_electrons": 4, "carriers": "some trapped elsewhere in the film"}], "unpaired_electrons_tried_in_either_method": [0, 2, 4], "starts": {"HSE06": 3, "r²SCAN": 16}, "largest_force_ev_per_angstrom": 0.015, "relaxed_positions_of_atoms_that_moved_over_0.15_angstrom": {"Al6": [4.55, 9.19, 8.8], "Al27": [3.02, 6.09, 4.77], "O43": [0.18, 6.97, 7.26], "O44": [4.38, 6.76, 3.98], "O49": [1.32, 6.55, 4.7], "O62": [1.39, 9.24, 6.07], "O66": [4.27, 7.7, 7.7], "Co112": [3.25, 8.72, 6.25]}}], "notes_on_the_results": {"warnings": ["HSE06 often shares a hole between two O in silica, as at five of our six sites of Al there, where spin resonance finds it on one."]}}